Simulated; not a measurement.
{"formula": "Rb2TiSe3", "space_group": "Cmcm", "property": "band gap", "method": {"name": "HSE06, without phonons or spin–orbit coupling, but for the values that name the coupling", "program": "dft", "known_error": "In our tests on 150 semiconductors to which it gave 1 to 4 eV, HSE06 missed the measured gap by 0.3 eV on average, and was up to about 1 eV too narrow in ionic ones."}, "notes": ["Coordinates of k are in the reciprocal axes of the conventional cell."], "structure": {"cell": {"a": 12.277, "b": 9.053, "c": 6.788}, "sites": [["Rb", "8g", 0.1535, 0.1671, 0.25], ["Ti", "4c", 0, 0.5827, 0.25], ["Se", "4c", 0, 0.8419, 0.25], ["Se", "8e", 0.3608, 0, 0]], "relaxed_in": "r²SCAN+rVV10", "starting_structure": "a calculated one from the Alexandria database"}, "values": {"band_gap_eV": 1.66, "gap_type": "direct", "valence_top_at": "zone-boundary point k = (1, 0, 0)", "conduction_bottom_at": "zone-boundary point k = (1, 0, 0)", "least_direct_gap_eV": 1.66, "band_gap_with_spin_orbit_eV": 1.65}, "ground_state": {"method": "r²SCAN+rVV10", "program": "dft", "energy_above_hull_meV_per_atom": 0, "band_gap_eV": 1.08, "magnetic_order": "none"}, "notes_on_the_results": {"notes": ["The gap with spin–orbit coupling is HSE06's, less the 0.01 eV that the coupling takes from the gap in r²SCAN on this structure.", "The remaining notes are on the crystal's structure and ground state.", "The crystal's relaxation began in space group C2/c with 12 atoms in the primitive cell, and ended within 0.03 Å of the higher symmetry of space group Cmcm."]}, "run_times": {"this_property": ["HSE06 single point with band energies (12 atoms, 36 k-points, bands at 2 k-points): 27 s on 16 vCPUs (AMD EPYC).", "r²SCAN single point, 2 runs (12 atoms): 13 s (30 k-points) and 19 s (105 k-points) on 4 vCPUs (Intel Xeon).", "r²SCAN single point with band energies (12 atoms, 30 k-points, bands at 74 k-points): 8 s on 16 vCPUs (AMD EPYC).", "r²SCAN single point with band energies (12 atoms, 30 k-points, bands at 5 k-points): 11 s on 4 vCPUs (Intel Xeon).", "r²SCAN+SOC single point with band energies (12 atoms, 30 k-points, with a search for the band edges over many further k-points): 14 s on 16 vCPUs (AMD EPYC).", "Together these used 16 vCPU-minutes.", "Of these, the runs added for a study of the band edges with spin–orbit coupling (methods run: r²SCAN, r²SCAN+SOC) used 8.7 vCPU-minutes.", "A calculation may also rest on runs that weren't added for it."]}}